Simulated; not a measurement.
{"formula": "NiTeSe", "space_group": "P3m1", "property": "band gap", "method": {"name": "HSE06, without phonons or spin–orbit coupling, but for the values that name the coupling", "program": "dft", "known_error": "In our tests HSE06 closed several narrow gaps, of up to 0.3 eV, and an optical one of 0.75 eV. A zero can also be false where the real crystal has a lower symmetry."}, "notes": ["The calculation keeps the crystal's symmetry, so it could miss a gap that needs orbitals or charges to order, or atoms to pair."], "structure": {"cell": {"a": 3.704, "c": 5.085}, "sites": [["Ni", "1a", 0, 0, 0], ["Te", "1b", "1/3", "2/3", 0.2672], ["Se", "1c", "2/3", "1/3", 0.772]], "relaxed_in": "r²SCAN+rVV10", "starting_structure": "a calculated one from the Materials Project"}, "values": {"band_gap_eV": 0.0, "band_gap_with_spin_orbit_eV": 0.0}, "ground_state": {"method": "r²SCAN+rVV10", "program": "dft", "energy_above_hull_meV_per_atom": 7, "band_gap_eV": 0.0, "band_gap_with_spin_orbit_eV": 0.0, "magnetic_order": "none"}, "notes_on_the_results": {"notes": ["When HSE06 is made self-consistent with spin–orbit coupling, there is still no gap."]}, "run_times": {"this_property": ["HSE06 single point with band energies (3 atoms, 288 k-points, bands at 6 k-points): 66 s on 16 vCPUs (AMD EPYC).", "HSE06 single point (3 atoms, 288 k-points): 27 s on 16 vCPUs (AMD EPYC).", "r²SCAN+SOC single point with band energies (3 atoms, 525 k-points, with a search for the band edges over many further k-points): 33 s on 4 vCPUs (AMD EPYC).", "HSE06+SOC single point with band energies (3 atoms, 288 k-points, bands at 2 k-points): 2.3 min on 16 vCPUs (AMD EPYC).", "r²SCAN single point, 2 runs (3 atoms): 5 s (144 k-points) and 25 s (3,888 k-points) on 4 vCPUs (AMD EPYC).", "r²SCAN single point with band energies (3 atoms, 864 k-points, bands at 389 k-points): 11 s on 4 vCPUs (AMD EPYC).", "Together these used 66 vCPU-minutes."]}}